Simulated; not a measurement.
{"formula": "NbMoTe4", "space_group": "C2/m", "property": "magnetic ground state among collinear orders", "method": {"name": "r²SCAN+rVV10", "program": "dft", "known_error": "On metals with no moment on V to Ni or in an f shell in our tests, it told rightly whether a magnet has a net moment or is an antiferromagnet in 4 of 7, gave moments to 7 of 18 that have no magnetic order, and made weak magnets' moments several times too large. Its competing phases and elements may have used any of our builds. Put on one zero, their energies agreed within 0.13 meV per atom in nine of ten, but about one magnetic run in fifty ended in another state."}, "notes": ["The moments are spins alone, and a site's is that within a sphere whose radius is about 0.4 of its atom's shortest bond.", "The values with spin–orbit coupling rest on a further run, with no atom moved and the spins started along c. All the others leave it out."], "caution": "Some of these results are doubtful; see the notes after them.", "structure": {"cell": {"a": 14.328, "b": 3.635, "c": 6.287, "beta": 98.36}, "sites": [["Nb", "2a", 0, 0, 0], ["Mo", "2d", 0, 0.5, 0.5], ["Te", "4i", 0.1281, 0, 0.3783], ["Te", "4i", 0.3711, 0, 0.1284]], "relaxed_in": "r²SCAN+rVV10", "starting_structure": "a calculated one from the Alexandria database"}, "values": {"magnetic_order": "antiferromagnetic", "kind_of_order_is_decided_in_this_method": true, "net_moment_μB_per_formula_unit": 0.0, "site_moments_μB": {"Mo": [1.28, -1.28]}, "with_spin_orbit": {"sizes_of_spin_moments_μB": {"Mo": 1.27}}, "without_it_on_the_same_k_points": {"sizes_of_spin_moments_μB": {"Mo": 1.28}}, "list_of_orders": [{"order": "the ground state's order (spins opposed in all of the Mo–Mo pairs at 3.59 Å, none at 6.23 Å and half at 7.43 Å)", "energy_meV_per_magnetic_atom": -23}, {"order": "spins opposed in all of the Mo–Mo pairs at 3.59 Å, half at 6.23 Å and half at 7.43 Å (0.9 μB on Mo)", "energy_meV_per_magnetic_atom": -16.2}, {"order": "spins opposed in all of the Mo–Mo pairs at 3.59 Å, all at 6.23 Å and half at 7.43 Å (0.8 μB on Mo)", "energy_meV_per_magnetic_atom": -7.9}, {"order": "parallel spins (0.1 μB on Mo)", "energy_meV_per_magnetic_atom": 0}]}, "ground_state": {"method": "r²SCAN+rVV10", "program": "dft", "energy_above_hull_meV_per_atom": 96}, "notes_on_the_results": {"notes": ["By their coarse meshes of k-points, the list's energies can be several meV off.", "Another structure of this formula, one built by analogy with a form of NbMoS₄, in space group Pm, lies 86 meV per atom below the crystal.", "Spins are opposed in all of the Mo–Mo pairs at 3.64 Å. The spins form alternating (110) layers, 3.5 Å apart. Only some starts reach its moments, and DFT often gives such a metal moments that the real one lacks, so this one's may not be real.", "This is the lowest state found from nine collinear starts. The list's distances and energies, per Mo, are from rougher runs with fewer k-points, on the structure relaxed from parallel spins. With the two compared states relaxed and with the full k-points, this state lies 43 meV per Mo below the state without moments."]}}